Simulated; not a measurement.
{"formula": "ScInSi2O7", "space_group": "C2/m", "property": "random alloy", "of": {"alloy": "(Sc1-xInx)2Si2O7", "x": 0.5}, "method": {"name": "r²SCAN on a special quasirandom cell of 110 atoms, at 0 K and without the entropy of mixing; the gap is HSE06's without spin–orbit coupling, self-consistent on one k-point, plus what a dense mesh adds in the end members, and with degenerate band edges averaged", "program": "The DFT code, and icet 4.0 for the arrangement", "known_error": "In our tests on crystals other than halides to which it gave 4 to 6 eV, HSE06 missed 14 measured band gaps by 0.4 eV on average, nearly always too narrow, and 28 edges of absorption by as much, either way; in 15 alloys, mostly of tetrahedral semiconductors, its bowing was 0.2 eV off on average."}, "notes": ["The distances are means over each shared site's 6 nearest atoms.", "Our list of phases has no other structure of this formula, so none was compared."], "values": {"band_gap_eV": 5.49, "band_gap_with_spin_orbit_eV": 5.49, "gap_type": "direct", "valence_top_at": "Γ", "conduction_bottom_at": "Γ", "bowing_at_this_x_eV": 1.2, "end_members_gaps_in_this_structure_eV": {"Sc2Si2O7": 6.39, "In2Si2O7": 4.72}, "mixing_energy_meV_per_atom": 2.1, "interaction_parameter_eV_per_shared_site": 0.046, "formation_energy_eV_per_atom": -2.974, "density_g_per_cm3": 4.21, "volume_Å3_per_atom": 11.75, "volume_above_vegards_law_percent": 0.1, "mean_nearest_neighbour_distances_Å": {"Sc–O": 2.13, "In–O": 2.17}}, "structure": {"cell": {"a": 6.585, "b": 8.568, "c": 4.7, "beta": 102.8}, "sites": [[{"Sc": 0.5, "In": 0.5}, "4g", 0, 0.3088, 0], ["Si", "4i", 0.2219, 0, 0.409], ["O", "2c", 0, 0, 0.5], ["O", "4i", 0.3917, 0, 0.7186], ["O", "8j", 0.2354, 0.1566, 0.2157]], "relaxed_in": "r²SCAN", "starting_structure": "one between the relaxed Sc2Si2O7 and In2Si2O7, both begun in the structure of Sc2Si2O7, which is a measured one from the Crystallography Open Database"}, "ground_state": {"method": "r²SCAN", "program": "dft", "energy_above_hull_meV_per_atom": 2}, "notes_on_the_results": {"notes": ["The bowing is of the gap at Γ, which is 6.79 eV in Sc2Si2O7 and 4.79 in In2Si2O7.", "The structure is the supercell's average, in Sc2Si2O7's symmetry, and the atoms lie up to 0.07 Å from its sites. A learned potential took the relaxation's first steps, and DFT finished it.", "The formation energy is relative to hcp Sc (ferromagnetic in r²SCAN, unlike the real metal; the moments lower it by about 40 meV per atom), tetragonal In, diamond Si and O₂ molecules."]}, "run_times": {"this_property": ["r²SCAN single point, 7 runs (11 atoms): from 7 s (80 k-points, spin-polarised) to 17 s (288 k-points) on 4 vCPUs, summing to 83 s.", "r²SCAN relaxation, 4 runs (11 atoms): from 7 s (48 k-points, 2 steps) to 13 s (60 k-points, 7 steps) on 4 vCPUs, summing to 41 s.", "r²SCAN relaxation (110 atoms, 2×2×2 k-mesh, 4 steps): 52 s on 16 vCPUs (AMD EPYC).", "r²SCAN single point with band energies, 5 runs (11 atoms): from 3 s (80 k-points, bands at 11 k-points) to 14 s (80 k-points, bands at 145 k-points) on 4 vCPUs, summing to 42 s.", "r²SCAN single point with band energies, 2 runs: 6 s (11 atoms, 80 k-points, bands at 148 k-points) and 25 s (110 atoms, 1 k-point, bands at 8 k-points) on 16 vCPUs (AMD EPYC).", "The learned potential PET-MAD, first guess at the structure, which DFT may not use (11 atoms): 16 s on 4 vCPUs (AMD EPYC).", "The learned potential PET-MAD, relaxations of the shaken end members, with the choice of their supercell (110 atoms): 80 s on 4 vCPUs (AMD EPYC).", "HSE06 single point with band energies, 4 runs (11 atoms, bands at 6 k-points): from 10 s (48 k-points) to 16 s (10 k-points) on 16 vCPUs (AMD EPYC), summing to 53 s.", "icet and the learned potential PET-MAD, search for a special quasirandom structure, and its relaxation to start DFT from (110 atoms): 62 s on 4 vCPUs (AMD EPYC).", "r²SCAN+SOC single point with band energies, 2 runs (11 atoms, 10 k-points, bands at 6 k-points): 13 to 14 s each on 4 vCPUs (AMD EPYC).", "HSE06 single point with unfolded bands (110 atoms, 1 k-point, bands at 6 k-points): 27 min on 16 vCPUs (AMD EPYC).", "Together these used 8.3 vCPU-hours.", "Its runs, timed or not, include those on its pure end members."]}}